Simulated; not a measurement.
{"formula": "Au4Al", "space_group": "Cmmm", "property": "Mössbauer parameters", "of": {"nucleus": "197Au"}, "method": {"name": "r²SCAN", "program": "dft", "known_error": "Those of linear gold(I) were 11 to 38% too small, and those of square-planar gold(III) up to 1.9 mm/s off, most of all where the measured one is near zero."}, "notes": ["Spin–orbit coupling is left out, which can move the gradients at and beside Au. In our tests it moved some heavy elements' by next to nothing, and Bi's in Bi₂Se₃ by over half."], "caution": "The crystal's structure or ground state is in some doubt; see the notes after the results.", "structure": {"cell": {"a": 4.286, "b": 9.856, "c": 4.282}, "sites": [["Au", "4i", 0, 0.3524, 0], ["Au", "4j", 0, 0.1465, 0.5], ["Al", "2a", 0, 0, 0]], "relaxed_in": "r²SCAN", "starting_structure": "a calculated one from the Alexandria database"}, "values": {"sites": {"Au1": {"isomer_shift_mm_per_s": null, "quadrupole_splitting_mm_per_s": -0.67, "Vzz_1e21_V_per_m2": -6.11, "asymmetry": 0.48, "Vzz_axis": "along b"}, "Au2": {"isomer_shift_mm_per_s": null, "quadrupole_splitting_mm_per_s": -0.52, "Vzz_1e21_V_per_m2": -4.88, "asymmetry": 0.03, "Vzz_axis": "along b (towards a neighbouring Au)"}}}, "ground_state": {"method": "r²SCAN", "program": "dft", "energy_above_hull_meV_per_atom": 22, "magnetic_order": "none"}, "notes_on_the_results": {"notes": ["The parameters are for atoms at rest. Velocities are for the γ ray of 77.3 keV. The splitting has the sign of eQVzz, for the ground level's tabulated quadrupole moment Q of +547 mb (Stone, IAEA, INDC(NDS)-0833, 2021). A site's number counts its element's sites in the structure's order.", "At Au1 the isomer shift comes out as +1.48 mm/s.", "At Au2 the isomer shift comes out as +1.36 mm/s.", "By Löwdin's projections in the DFT code, Au1's d orbitals hold 9.71 electrons, and dxy + dx²−y² − (dxz + dyz)/2 − dz² is +0.03, with z along the axis of Vzz; Au2's d orbitals hold 9.72 electrons, and dxy + dx²−y² − (dxz + dyz)/2 − dz² is +0.01, with z along the axis of Vzz. These counts move charge from anions to cations, so they compare only between sites with like neighbours, and to about 0.03 electron. A positive imbalance makes Vzz more positive, but uneven p orbitals, which aren't counted, often outweigh it.", "The isomer shift is against a source in Pt, from the density at the nucleus by a straight line that is fitted to the measured shifts of 12 sites. It misses those by nearly a fifth of their range, so the shift isn't given as a value.", "The remaining notes are on the crystal's structure and ground state.", "The crystal lies 22 meV per atom above another structure of this formula, a measured one (COD 1523317) in space group P2_13."]}, "run_times": {"this_property": ["r²SCAN single point with electric field gradients (5 atoms, 4,500 k-points): 56 s on 4 vCPUs (Intel Xeon).", "r²SCAN single point with electric field gradients on a coarser k-mesh as a check (5 atoms, 2,048 k-points): 20 s on 4 vCPUs (Intel Xeon).", "r²SCAN single point (5 atoms, 972 k-points): 14 s on 4 vCPUs (AMD EPYC).", "Together these used 6.0 vCPU-minutes."]}}